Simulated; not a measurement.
{"material": "amorphous Si₆₇N₃₃ at 2.565 g/cm³", "family": "covalent amorphous films", "design": {"base": "Si", "second": "N", "second_percent": 33, "third": null, "third_percent": 0, "fourth": null, "fourth_percent": 0, "packing": 97}, "nominal_atomic_percent": {"N": 33.0, "Si": 67.0}, "method": "One cell of this glass, which learned potentials quenched from the melt and DFT then relaxed. One cell's values scatter about the glass's. Springs hindered gas molecules from forming while it was hot, and where there is Si they also hinder any O from bonding to C or H. The density is an input. So fast a quench leaves far more dangling bonds than a real film has, and the composition may really crystallise or unmix. VASP then calculated the cells in r²SCAN+rVV10 at one k-point, without spin. A cell counts as relaxed if no force is over 0.15 eV/Å. A learned potential proposes how the ions follow a strain or a field, and directions in which it slides are pinned. That can leave one cell's modulus a fifth too high. The moduli are Voigt's averages, an upper bound. Neighbours are counted within 0.4 Å of the sum of their covalent radii but not across four-membered rings, and their means are over the atoms other than hydrogen. The mean bond length averages each kind of bond's median, and leaves out bonds to hydrogen. The formation energy is from the elements' crystals and molecules, whose runs had their own cutoff and k-meshes, with no correction. The electrons' responses are plain r²SCAN's. The spectrum is of independent electrons on a finer mesh, with the empty bands raised by HSE06's shift. The index is at 633 nm, from ε∞ in a finite field, with that spectrum's dispersion. A defect's absorption can pull a cell's index below √ε∞.", "check_against_measurements": {"summary": "Against measurements on deposited films, at their measured densities, this method's mean error, and its root-mean-square error in a change, were: Young's modulus 15% high and 31% (9 cases, and 4 with no value); index 31% high and 76% (10 cases, and 7 with no value); dielectric constant κ 4% low and 23% (13 cases, and 1 with no value). Over amorphous materials of all sorts, they were 1% high and 2% for 50 bond lengths, and 1% high and 13% for 53 coordination numbers. The index did no better than predicting no change. No formation energy or thermal conductivity was compared.", "properties": {"Young's modulus": {"bar": "missed, with an error in a change of 31%, against a bar of 22% and 143% for predicting no change", "least_change_taken_as_resolved": "37%"}, "dielectric constant κ": {"bar": "missed, with an error in a change of 23%, against a bar of 15% and 40% for predicting no change", "least_change_taken_as_resolved": "27%"}, "mean bond length": {"bar": "missed, with an error in a change of 2.7% among films, against a bar of 2% and 22% for predicting no change", "least_change_taken_as_resolved": "4%"}, "mean coordination number": {"bar": "missed, with an error in a change of 13% (15% among films), against a bar of 10% and 69% for predicting no change", "least_change_taken_as_resolved": "17%"}}, "failed": {"refractive index": "an error in a change of 76%, against a bar of 3.5% and 18% for predicting no change"}}, "atoms_in_the_cell": {"N": 34, "Si": 69}, "density_g_per_cm3": 2.565, "youngs_modulus_gpa": 165.599, "mean_coordination": 3.65, "mean_bond_length_angstrom": 2.033, "formation_energy_ev_per_atom": -0.457, "pressure_gpa": -1.669, "bulk_modulus_gpa": 107.69, "shear_modulus_gpa": 66.575, "failures": [], "structure_from_the_learned_potential": {"cubic_cell_side_angstrom": 11.605, "positions_angstrom": {"N": [[0.868, 5.305, 10.396], [7.054, 9.521, 0.378], [10.032, 9.808, 0.391], [9.811, 1.4, 1.664], [5.609, 2.964, 10.934], [2.281, 2.833, 10.966], [2.468, 9.181, 9.989], [3.099, 0.105, 11.143], [8.323, 2.107, 10.909], [11.344, 3.35, 0.373], [11.261, 8.157, 2.219], [10.53, 6.02, 0.617], [6.835, 1.859, 1.633], [0.54, 7.636, 8.191], [0.271, 8.037, 11.001], [8.801, 3.936, 1.428], [5.89, 7.078, 1.336], [5.372, 9.338, 2.857], [11.479, 10.199, 9.394], [6.054, 0.193, 10.571], [7.435, 5.471, 3.271], [5.429, 4.3, 1.795], [3.987, 9.281, 0.804], [3.08, 11.202, 2.712], [8.606, 7.726, 1.877], [3.976, 1.919, 1.463], [10.064, 6.441, 9.41], [1.314, 10.053, 0.969], [8.636, 10.734, 9.792], [9.947, 5.834, 6.532], [10.088, 5.78, 3.36], [10.683, 7.97, 4.982], [10.767, 0.801, 10.819], [1.178, 1.191, 1.345]], "Si": [[8.176, 10.861, 3.314], [5.888, 6.984, 7.961], [5.358, 4.624, 10.316], [0.86, 1.817, 7.87], [10.372, 11.038, 6.407], [10.419, 7.072, 7.816], [2.454, 2.822, 9.221], [5.08, 7.349, 5.804], [3.873, 2.1, 4.944], [4.986, 5.683, 0.817], [10.125, 6.906, 2.048], [10.229, 10.753, 10.536], [9.129, 2.794, 4.602], [6.235, 10.915, 6.902], [5.429, 2.753, 1.044], [2.645, 1.517, 0.418], [6.883, 1.509, 7.928], [2.959, 8.241, 6.109], [4.118, 0.963, 2.916], [2.297, 8.205, 3.888], [4.354, 1.804, 8.189], [4.456, 5.332, 4.892], [3.696, 9.587, 2.553], [6.233, 8.463, 4.115], [5.928, 9.221, 8.659], [11.228, 1.633, 0.679], [6.639, 2.611, 4.693], [1.268, 4.109, 11.59], [7.183, 7.012, 2.582], [0.83, 8.759, 9.547], [8.558, 9.395, 1.311], [9.477, 4.083, 6.591], [9.742, 8.804, 6.255], [9.222, 4.912, 9.668], [1.155, 5.194, 5.384], [4.028, 3.947, 6.798], [1.402, 11.319, 2.252], [1.903, 2.996, 6.027], [8.88, 4.538, 3.085], [11.573, 11.176, 4.135], [4.075, 0.293, 6.382], [11.562, 9.019, 0.78], [10.675, 6.219, 4.964], [9.677, 1.721, 9.812], [1.795, 6.597, 7.422], [2.71, 10.025, 11.499], [5.609, 8.81, 1.169], [8.417, 2.27, 1.055], [4.387, 0.169, 9.956], [2.674, 5.384, 1.425], [3.689, 9.828, 8.888], [11.251, 6.502, 10.734], [3.972, 5.617, 8.538], [7.692, 9.779, 5.345], [0.432, 11.099, 7.942], [2.49, 10.339, 6.992], [6.729, 1.788, 10.249], [2.548, 5.877, 3.641], [0.031, 8.837, 3.796], [7.174, 3.562, 6.845], [6.472, 0.831, 3.043], [7.02, 5.056, 8.73], [1.155, 4.708, 8.782], [8.847, 0.144, 8.29], [6.023, 4.474, 3.434], [10.701, 3.351, 8.415], [9.967, 4.435, 0.296], [9.834, 0.875, 3.336], [7.034, 10.346, 10.433]]}}, "structure_relaxed_by_dft": {"cubic_cell_side_angstrom": 11.605, "positions_angstrom": {"N": [[0.845, 5.318, 10.406], [7.064, 9.513, 0.362], [10.032, 9.822, 0.4], [9.793, 1.383, 1.639], [5.629, 2.99, 10.904], [2.279, 2.861, 10.987], [2.487, 9.172, 10.0], [3.088, 0.108, 11.143], [8.334, 2.089, 10.866], [11.336, 3.365, 0.377], [11.27, 8.137, 2.215], [10.509, 6.027, 0.621], [6.823, 1.839, 1.583], [0.541, 7.635, 8.187], [0.285, 8.047, 11.013], [8.799, 3.909, 1.415], [5.897, 7.081, 1.335], [5.384, 9.323, 2.858], [11.518, 10.213, 9.417], [6.068, 0.183, 10.558], [7.42, 5.442, 3.24], [5.376, 4.289, 1.798], [3.983, 9.282, 0.815], [3.092, 11.181, 2.708], [8.61, 7.727, 1.902], [3.979, 1.906, 1.437], [10.055, 6.483, 9.421], [1.305, 10.066, 1.004], [8.657, 10.717, 9.751], [9.936, 5.81, 6.545], [10.089, 5.741, 3.368], [10.703, 7.908, 4.986], [10.797, 0.813, 10.828], [1.181, 1.203, 1.365]], "Si": [[8.141, 10.855, 3.275], [5.895, 6.997, 7.957], [5.352, 4.657, 10.311], [0.895, 1.847, 7.881], [10.476, 10.949, 6.469], [10.425, 7.063, 7.819], [2.44, 2.877, 9.233], [5.082, 7.366, 5.802], [3.887, 2.077, 4.89], [4.988, 5.689, 0.822], [10.123, 6.89, 2.06], [10.241, 10.766, 10.531], [9.036, 2.775, 4.634], [6.199, 10.959, 6.877], [5.426, 2.743, 1.01], [2.638, 1.524, 0.414], [6.989, 1.471, 7.883], [2.956, 8.265, 6.105], [4.121, 0.95, 2.891], [2.317, 8.206, 3.88], [4.262, 1.814, 8.243], [4.478, 5.338, 4.905], [3.707, 9.569, 2.563], [6.237, 8.452, 4.124], [5.935, 9.228, 8.642], [11.233, 1.649, 0.689], [6.561, 2.561, 4.666], [1.255, 4.13, 0.005], [7.182, 7.002, 2.589], [0.854, 8.751, 9.547], [8.559, 9.396, 1.317], [9.397, 4.07, 6.61], [9.729, 8.762, 6.224], [9.221, 4.946, 9.65], [1.186, 5.179, 5.433], [4.162, 3.998, 6.869], [1.42, 11.338, 2.274], [2.031, 3.024, 6.088], [8.866, 4.504, 3.076], [11.451, 11.124, 4.067], [4.06, 0.335, 6.395], [11.557, 9.026, 0.785], [10.69, 6.15, 4.983], [9.729, 1.729, 9.802], [1.804, 6.609, 7.387], [2.704, 10.031, 11.513], [5.616, 8.817, 1.155], [8.4, 2.252, 1.009], [4.399, 0.169, 9.965], [2.657, 5.438, 1.443], [3.712, 9.819, 8.901], [11.238, 6.525, 10.743], [3.961, 5.647, 8.559], [7.684, 9.791, 5.331], [0.516, 11.123, 7.999], [2.528, 10.344, 7.003], [6.729, 1.782, 10.2], [2.533, 5.875, 3.681], [0.033, 8.781, 3.798], [7.058, 3.593, 6.864], [6.458, 0.827, 3.017], [7.027, 5.096, 8.757], [1.086, 4.724, 8.772], [8.934, 0.192, 8.281], [6.003, 4.451, 3.432], [10.644, 3.351, 8.412], [9.946, 4.442, 0.278], [9.753, 0.901, 3.322], [7.051, 10.334, 10.4]]}}, "run_times": ["melt and quenches on learned NEPs in LAMMPS, and an anneal on PET-MAD-S 1.6, 6 runs (97 to 103 atoms): 4,707 to 8,148 s each on 4 vCPUs (AMD EPYC).", "r²SCAN+rVV10 relaxation in VASP, 6 runs (97 to 103 atoms): 244 to 1,604 s each on 16 vCPUs (AMD EPYC, Intel Xeon).", "r²SCAN response to a field in VASP, 4 runs (97 to 103 atoms): 2,100 to 3,584 s each on 16 vCPUs (AMD EPYC).", "r²SCAN+rVV10 force constants in VASP, 4 runs (97 to 103 atoms): 501 to 898 s each on 16 vCPUs (AMD EPYC, Intel Xeon).", "r²SCAN+rVV10 elastic constants in VASP, 6 runs (97 to 103 atoms): 785 to 1,381 s each on 16 vCPUs (AMD EPYC, Intel Xeon).", "HSE06 levels in VASP, 4 runs (97 to 103 atoms): 117 to 188 s each on 16 vCPUs (AMD EPYC, Intel Xeon).", "r²SCAN optical spectrum in VASP, 4 runs (97 to 103 atoms): 412 to 982 s each on 16 vCPUs (AMD EPYC, Intel Xeon).", "r²SCAN response to a field in VASP (again, by damped steps, as the Born charges had missed their sum rule) (97 atoms): 6,382 s on 16 vCPUs (AMD EPYC)."]}